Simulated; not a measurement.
{"formula": "MgSe", "space_group": "P6_3mc", "property": "point defect", "of": {"defect": "Al on Mg's site"}, "method": {"name": "r²SCAN+rVV10 supercell at one k-point, searched from several starting structures in PBEsol, corrected for its size, and set against HSE06's band edges", "program": "VASP 6.6.1, with our DFT code for the band edges and the permittivity, and pydefect 0.10.1 for the correction", "known_error": "Twenty donors' levels were 0.15 eV from measured ones on average, but the seven deeper than 0.1 eV were 0.4 off and the worst 1.4; formation energies were 0.5 eV off for Schottky and Frenkel pairs, nearly all in halides, and a like calculation of neutral oxygen vacancies was 0.8 eV off."}, "notes": ["Charges from +1 to −1 were calculated, in a supercell of 48 atoms whose images lie 10.8 Å apart. There, at one mean-value k-point, away from Γ, VASP relaxed nine defect structures with PBEsol, and then, with r²SCAN+rVV10, the best at each charge that the defect held. A relaxation stops, often at its first step in the second functional, once it is predicted to gain under 4 meV more in the first or 8 meV in the second, and that gain is counted. One that runs out of steps may have up to 50 meV left. The size correction (after Kumagai and Oba) uses a static permittivity of 6.5 to 7.0 by axis.", "The remaining notes are on the crystal's structure and ground state.", "A real form can lie above another if it is made at high pressure or temperature. DFT can also misrank two forms, as r²SCAN puts rutile above anatase, and hcp Co above bcc.", "The gap in r²SCAN+rVV10 is typically 20 to 30% too narrow, by our tests."], "caution": "Some of these results are doubtful; see the notes after them.", "structure": {"cell": {"a": 4.208, "c": 6.791}, "sites": [["Mg", "2b", "1/3", "2/3", 0], ["Se", "2b", "1/3", "2/3", 0.3787]], "relaxed_in": "r²SCAN+rVV10", "starting_structure": "a calculated one from the Materials Project"}, "values": {"host_band_gap_eV": 3.69, "stable_charges": [1, 0], "further_charges_may_be_stable": true, "transition_levels": [{"charges": "+1/0", "above_valence_band_eV": null, "below_conduction_band_eV": null}], "formation_energy_with_fermi_level_at_valence_band_top_eV": {"+1": -2.13, "0": null, "-1": 5.14}, "formation_energy_with_fermi_level_in_mid_gap_eV": -0.28, "growth_for_these_energies": {"favours_the_defect": "most", "chemical_potentials_from_elements_at_0_K_eV": {"Al": 0.0, "Mg": -1.19}, "in_equilibrium_with": ["elemental Al", "solid MgAl₂Se₄ (structure by analogy)"]}, "unpaired_electrons": {"+1": 0, "0": 1}}, "ground_state": {"method": "r²SCAN+rVV10", "program": "our DFT code", "energy_above_hull_meV_per_atom": 19, "magnetic_order": "none"}, "notes_on_the_results": {"notes": ["Aligned by the mean electrostatic potential, HSE06's valence-band top lies 0.33 eV below r²SCAN+rVV10's, and its conduction-band bottom 0.03 eV above r²SCAN+rVV10's, whose gap is 3.32 eV with the supercell's settings. Unless it is said below, a deep level stays put while those edges move, so its depth changes by that edge's shift.", "It isn't known whether the defect can turn negative.", "At a charge of +1, it has 4 Se at 2.42 Å, where Mg had 4 Se at 2.57 Å. At a charge of 0 the defect has the localised electron. 34% of its orbital is on one Al, with 50% in all on four Se nearby. The Al's 4 bonds to Se, of 2.42 Å, lengthen by 0.15 Å.", "At a charge of −1 it or the atoms near it can rearrange, but the best such structure that was found misses being stable by 0.21 eV where it comes nearest: it has 3 Se at 2.54 to 2.57 Å and 2 Mg at 2.89 Å, where Mg had 4 Se at 2.57 Å, and lies 1.6 Å off the site.", "The following capture's numbers are only for information, and aren't settled, since the energy of one of its two charges isn't. At a charge of 0 the defect can capture a hole from the valence-band top, which frees 3.37 eV. The atoms then move, by 3.3 amu^½ Å in mass-weighted distance, and give 0.66 eV to phonons, so the emission peaks at 2.72 eV. Of that relaxation, 0.14 eV is the correction for the cell's size, mostly for the ions' polarisation beyond it. The motion and its forces are only those within the cell. By the forces that set off that motion, the phonons' mean energy is 25 meV, and so the Huang–Rhys factor is 26. That makes the band 0.30 eV wide at half its height in the cold, and 0.45 eV at 300 K. The two states' parabolas cross 2.8 eV up, which is the classical barrier to capture without light. Any error in HSE06's gap passes into these energies.", "At a charge of 0 the electron is loosely trapped. In our tests such ones came out up to 1.1 eV deeper than in HSE06, so that charge's energy and levels aren't settled.", "These numbers aren't settled, and are only for information. With the Fermi level at the valence-band top, the formation energy came out at 1.25 eV at a charge of 0. A localised carrier's energy is from an orbital of the distorted cell without it, and moves with its band edge from r²SCAN to HSE06. Counted from the valence-band top, the runs put the level (+1/0) at 3.38 eV.", "With the Fermi level less than 2.13 eV above the valence-band top its energy is below zero, so it would form until it had pushed the Fermi level back.", "Only the nearest neighbours are listed, so longer bonds may be left out. HSE06 often makes so wide a gap too narrow, by a few tenths of an eV or, in the widest, by over 2 eV, so levels may lie further from one edge or both than is given, and one just inside the true gap may be missed. The edges' error also passes into the formation energies of charged states, and of those with a shallow or localised carrier.", "The remaining notes are on the crystal's structure and ground state.", "The crystal lies 19 meV per atom above another structure of this formula, a measured one (COD 9008673) in space group Fm-3m."]}, "run_times": {"this_property": ["Our DFT code, r²SCAN single point, 2 runs (4 atoms): 3 s (144 k-points) and 4 s (486 k-points) on 4 vCPUs (AMD EPYC).", "Our DFT code, r²SCAN single point with band energies, 3 runs (4 atoms): from 2 s (144 k-points, bands at 3 k-points) to 5 s (144 k-points, bands at 64 k-points) on 4 vCPUs (AMD EPYC), summing to 10 s.", "Our DFT code, HSE06 single point with band energies (4 atoms, 75 k-points, bands at 1 k-point): 11 s on 16 vCPUs (Intel Xeon).", "Our DFT code, r²SCAN DFPT Γ-point phonons, permittivity and Born charges with their ground state (4 atoms, 144 k-points, 144-point k-mesh for the field's response in a reduced basis): 48 s on 4 vCPUs (AMD EPYC).", "pydefect, finite-size charge corrections, 14 runs: 2 to 3 s each on 4 vCPUs (Intel Xeon), summing to 32 s.", "Its runs, timed or not, include those on the perfect crystal, and any on an element, but not those behind its hull of competing phases."]}}